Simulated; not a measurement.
{"material": "an amorphous solid of 75.0% PbO, 25.0% Ga₂O₃ by moles", "nominal_atomic_percent": {"Ga": 18.18, "O": 54.55, "Pb": 27.27}, "how_its_cells_were_made": "The learned potential PET-MAD-S 1.6 cooled 6 melts of about 99 atoms (starting temperature 3300 to 3900 K) at 73 to 85 K/ps, with its pressure corrected to DFT's, to 45% of their starting temperature, and then to 300 K in a few ps. VASP, in r²SCAN+rVV10 without spin, then relaxed each glass's atoms and volume at 0 K. Springs kept the hot anions from pairing. So fast a quench leaves more disorder than a real glass has, and the composition may really crystallise or unmix.", "cell": "Number 1 of 6. One cell's values scatter about the glass's.", "atoms_in_the_cell": {"Ga": 18, "O": 54, "Pb": 27}, "structure": {"method": "A learned potential's quench, last relaxed in r²SCAN+rVV10 by our DFT code.", "cubic_cell_side_angstrom": 12.118, "positions_angstrom": {"Ga": [[6.7, 9.45, 1.57], [8.82, 8.09, 8.44], [2.47, 4.21, 10.94], [6.71, 5.03, 5.04], [11.95, 6.42, 10.89], [4.4, 7.92, 2.87], [10.12, 5.39, 8.34], [1.63, 4.0, 4.02], [2.71, 2.37, 8.3], [4.04, 5.99, 5.48], [7.15, 0.28, 0.81], [10.94, 1.81, 3.74], [4.44, 2.69, 5.69], [2.87, 11.03, 8.58], [5.44, 12.05, 6.71], [9.74, 1.69, 1.02], [0.02, 11.97, 1.52], [8.9, 5.95, 11.12]], "O": [[0.16, 5.33, 3.77], [3.29, 9.13, 2.05], [4.89, 7.49, 9.77], [9.07, 1.83, 8.65], [0.39, 2.62, 4.27], [2.33, 3.99, 9.14], [2.71, 0.85, 9.33], [5.9, 1.5, 5.77], [1.12, 10.77, 9.18], [1.56, 11.62, 0.59], [4.08, 4.69, 11.72], [7.8, 4.12, 6.19], [9.04, 4.71, 9.71], [0.24, 7.74, 2.41], [4.19, 10.78, 9.94], [8.47, 9.1, 1.28], [3.58, 11.9, 6.96], [7.53, 5.33, 0.05], [11.49, 1.36, 0.66], [9.01, 2.52, 11.69], [6.76, 2.05, 1.23], [9.87, 2.06, 5.24], [6.1, 6.7, 5.51], [11.7, 5.77, 9.2], [3.51, 7.41, 4.39], [6.1, 8.61, 3.13], [11.27, 10.32, 1.23], [7.09, 8.29, 7.81], [9.86, 9.58, 8.66], [4.88, 6.35, 1.9], [4.3, 2.76, 7.52], [4.98, 4.37, 5.08], [9.49, 6.75, 7.37], [1.3, 5.57, 11.6], [9.74, 2.65, 2.6], [11.52, 0.13, 3.25], [3.02, 2.43, 4.59], [1.27, 2.43, 7.12], [11.82, 8.28, 10.78], [7.36, 4.58, 3.38], [2.24, 4.12, 2.28], [5.53, 8.96, 0.19], [5.65, 10.38, 5.9], [3.09, 9.35, 7.63], [2.33, 5.18, 5.27], [6.99, 12.06, 11.15], [8.9, 0.09, 1.43], [8.66, 7.58, 10.29], [10.53, 5.99, 12.02], [1.78, 2.69, 11.72], [10.73, 3.93, 7.32], [6.34, 0.24, 8.32], [4.04, 6.41, 7.27], [6.2, 11.21, 1.83]], "Pb": [[4.96, 0.75, 10.17], [1.08, 7.21, 4.51], [7.52, 2.29, 3.42], [10.44, 2.95, 10.13], [1.02, 4.76, 7.41], [1.6, 0.98, 5.35], [3.91, 7.01, 11.96], [2.89, 7.49, 8.75], [9.77, 9.42, 11.34], [12.05, 9.02, 8.53], [6.05, 9.4, 10.07], [9.85, 4.39, 5.27], [0.9, 0.59, 10.73], [7.16, 8.75, 5.49], [6.92, 3.31, 11.45], [1.04, 9.0, 0.74], [4.35, 4.02, 1.8], [3.48, 9.95, 5.56], [10.77, 6.27, 2.34], [10.84, 1.57, 7.17], [9.65, 10.47, 2.74], [7.26, 6.4, 2.03], [4.02, 10.82, 0.82], [6.1, 6.28, 8.17], [8.35, 11.86, 9.32], [6.9, 2.75, 7.77], [0.45, 3.73, 0.99]]}}, "density": {"method": "The volume that VASP's r²SCAN+rVV10 gave after the learned potential's quench.", "known_error": "It was 4% from the measured density (root mean square) in 45 oxide glasses and dense films.", "g_per_cm3": 7.2}, "thermal_conductivity": {"method": "Calculated by the harmonic theory of Allen and Feldman, in r²SCAN+rVV10 without spin, by our plane-wave PAW DFT code. That relaxed the cell's atoms again at its volume, to 0.003 eV/Å, and found its force constants by perturbation theory, at 500 eV and Γ. They were interpolated to 4×4×4 wavevectors, with the long-ranged forces of the Born charges. A mode's diffusivity sums its couplings to the others by the heat flux, and we gave that sum's delta function a Gaussian's standard deviation of 0.76 meV, which is four spacings of the lower half of the modes. The modes have Bose–Einstein statistics, and the structure is frozen at every temperature. Anharmonicity, the long free paths of sound waves, any electrons' heat and a film's interfaces are left out.", "known_error": "It usually reads low, and it failed its check on films. For about 55 bulk oxide glasses at room temperature, it gave a median 0.8 of the measured value, and 0.65 to 1.1 for eight in ten. About a quarter of those were measured as diffusivities, which we multiplied by our own heat capacities. For 19 oxide and nitride films the median was 0.8 too, but that range was 0.5 to 1.6, and it predicted the changes between one laboratory's films no better than assuming none. In–Zn and In–Ga–Zn oxides read 0.45 to 0.75, and no oxide of Hf or Zr could be checked. Other temperatures are nearly unchecked, and the cold values can be much lower still, as Si₃N₄'s was at 100 K.", "at_300_k_w_per_m_k": 0.355, "along_x_y_and_z_at_300_k_w_per_m_k": [0.369, 0.354, 0.341], "by_temperature_w_per_m_k": {"100 K": 0.22, "150 K": 0.274, "200 K": 0.311, "250 K": 0.337, "300 K": 0.355, "400 K": 0.376, "500 K": 0.387, "600 K": 0.394}}, "dielectric_response": {"method": "Perturbation theory in r²SCAN+rVV10 by our DFT code, on a shifted 2×2×2 mesh, with the ions' part from the harmonic modes at Γ. One soft mode can dominate that part in a cell.", "known_error": "These weren't themselves checked against measurements. In 356 oxide cells both constants were a median 2% above those of a method in VASP, whose static constant erred by about 25% against measured oxides. That one was 1.6 to 1.8 times too high for five of nine films with much La or Zr, and only 0.4 to 0.6 of the four highest measured constants, those of Nb₂O₅, SrTa₂O₆, LaLuO₃ and a bismuth borate.", "electronic_dielectric_constant": 4.57, "static_dielectric_constant": 17.5, "mean_born_charges_e": {"Ga": 2.84, "O": -2.33, "Pb": 2.77}}, "run_times": ["r²SCAN+rVV10 relaxation, perturbation theory with a field and Allen–Feldman sums in our DFT code (99 atoms): 910 s on 16 vCPUs (AMD EPYC)."]}